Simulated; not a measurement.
{"series": "The residual resistivity of amorphous Ti–N–O with Ti:N about 3:2", "what_changes": "the share of O", "about": "These values are gathered from the members' own records, and the series may have further members that aren't given here. A pair of members is compared in the methods that have both. The methods disagree on it if two put it in opposite orders, each by more than any stated margin, and it's otherwise too close to tell if one is within that margin. Signs are counted likewise. A percentage is null where the mean size is within the margin. Agreement between methods doesn't show that they're right.", "quantities": [{"quantity": "the residual resistivity, in µΩ·cm", "methods_and_checks": ["The Kubo–Greenwood formula on plane-wave DFT in VASP, with our own extrapolation from an added scattering rate η to none, in three glasses of about 140 atoms that a learned potential quenched, with their atoms at rest after relaxations by a learned potential and then PBEsol. The cells' scatter leaves a value unsure by several per cent or more, in all the methods alike, so close members' order is unsure. We haven't tested the size of the glass's cell, or the speed of its quench. This method missed its lab check on glasses. r²SCAN (or PBEsol, for one with moments) was off by a factor of 1.5 on average, where our limit for passing is 1.35, against the measured resistivities of 14 amorphous alloys of transition metals with Si, Al or N. It was too low for 12 of them, and sevenfold too low for the richest in Si. It also put two of Ti with Si in the wrong order, among three pairs that differ only in composition. All were of two elements, only one had N, and none had Cu, Ru, Rh, Ir, B, C, O or two transition metals."], "members": [{"member": "10.0 at.% O", "note": "A glass began to crystallise in its first quench, and was cooled again faster. A glass has some crystalline order, by its bonds' orientations or its Bragg peaks.", "r²SCAN": 257.0, "PBEsol": 241.0, "LDA": 238.0}, {"member": "25.0 at.% O", "note": "Above about 300 µΩ·cm, localisation and the functionals' too small gaps matter, so the true value may be far higher.", "r²SCAN": 349.0, "PBEsol": 325.0, "LDA": 320.0}], "agreement": {"margin": 10.0, "all methods": {"on_each_member's_sign": {"agree": 2, "disagree": 0}, "on_each_pair's_order": {"agree": 1, "disagree": 0}}, "PBEsol against r²SCAN": {"on_each_member's_sign": {"agree": 2, "disagree": 0}, "on_each_pair's_order": {"agree": 1, "disagree": 0}, "mean_difference": -20.0, "mean_absolute_difference_as_percent_of_the_mean_size": 6.6, "mean_absolute_difference_in_changes_between_members_as_percent_of_their_mean_size": 8.7}, "LDA against r²SCAN": {"on_each_member's_sign": {"agree": 2, "disagree": 0}, "on_each_pair's_order": {"agree": 1, "disagree": 0}, "mean_difference": -24.0, "mean_absolute_difference_as_percent_of_the_mean_size": 7.9, "mean_absolute_difference_in_changes_between_members_as_percent_of_their_mean_size": 10.9}}}]}